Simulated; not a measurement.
{"formula": "C12H11ClO4S", "space_group": "P-1", "property": "refractive index and optical absorption", "method": {"name": "r²SCAN+rVV10 by independent particles, moved to HSE06's gap, without excitons, local fields, phonons or spin–orbit coupling", "program": "dft", "known_error": "In our tests on three crystals of molecules or rare-gas atoms the refractive index was 6 to 9% too high, partly because their relaxed cells are denser than the measured ones."}, "notes": ["Local fields, which are strong in a molecule or a molecular ion, would lower the index most along its bonds, and can halve the birefringence, though they hardly changed a carbonate's.", "The onsets rest on HSE06's gap, which is too narrow in such crystals, and leave out excitons, which lower a real edge and so take back much of that error, or reverse it. In our two tests, that gap lay 0.3 and 0.4 eV above the measured edge of absorption.", "Coordinates of k are in the reciprocal axes of the conventional cell.", "The remaining notes are on the crystal's structure and ground state.", "In a crystal of molecules, the gap in r²SCAN+rVV10 was typically 35 to 45% narrower than by G₀W₀ in our tests."], "caution": "The crystal's structure or ground state is in some doubt; see the notes after the results.", "values": {"refractive_index_at_long_wavelengths": 1.75, "electronic_permittivity": 3.06, "refractive_index_at_589_nm": 1.79, "refractive_index_at_589_nm_by_polarisation": {"at 53° from b": 1.59, "at 30° from c": 1.81, "at 25° from a": 1.95}, "birefringence_at_long_wavelengths": 0.307, "birefringence_at_589_nm": 0.352, "abbe_number": 25, "onset_of_direct_absorption_at_1_per_μm_eV": 4.43, "onset_above_band_gap_eV": 0.12, "onset_of_direct_absorption_at_10_per_μm_eV": 4.73, "direct_absorption_at_589_nm_per_μm": 0, "efficiency_of_an_ideal_solar_cell_0.5_μm_thick_by_direct_absorption_percent": 0.0}, "structure": {"cell": {"a": 7.778, "b": 8.409, "c": 10.131, "alpha": 79.4, "beta": 78.88, "gamma": 67.45}, "sites": [["C", "2i", -0.01, 0.279, 0.0567], ["C", "2i", 0.0034, 0.8768, 0.2634], ["C", "2i", 0.0143, 0.71, 0.4891], ["C", "2i", 0.0551, 0.2338, 0.6355], ["C", "2i", 0.1365, 0.9345, 0.2917], ["C", "2i", 0.1487, 0.7662, 0.5168], ["C", "2i", 0.2046, 0.8791, 0.4169], ["C", "2i", 0.2323, 0.0473, 0.2198], ["C", "2i", 0.3464, 0.0541, 0.3033], ["C", "2i", 0.4017, 0.3345, 0.2311], ["C", "2i", 0.4882, 0.5795, 0.1521], ["C", "2i", 0.4797, 0.1448, 0.286], ["H", "2i", 0.0328, 0.63, 0.8719], ["H", "2i", 0.0318, 0.6527, 0.0448], ["H", "2i", 0.0385, 0.3749, 0.4351], ["H", "2i", 0.0535, 0.0833, 0.8318], ["H", "2i", 0.1006, 0.7968, 0.9118], ["H", "2i", 0.2039, 0.725, 0.6129], ["H", "2i", 0.4267, 0.6571, 0.2361], ["H", "2i", 0.387, 0.6164, 0.081], ["H", "2i", 0.3968, 0.9171, 0.7856], ["H", "2i", 0.3821, 0.4033, 0.8976], ["H", "2i", 0.4711, 0.8671, 0.6175], ["O", "2i", 0.2517, 0.9896, 0.9737], ["O", "2i", 0.2409, 0.4186, 0.2123], ["O", "2i", 0.3307, 0.9538, 0.4242], ["O", "2i", 0.46, 0.602, 0.796], ["S", "2i", 0.2329, 0.1355, 0.0485], ["Cl", "2i", 0.226, 0.3049, 0.6655]], "relaxed_in": "r²SCAN+rVV10", "starting_structure": "a measured one from the Crystallography Open Database"}, "ground_state": {"method": "r²SCAN+rVV10", "program": "dft", "energy_above_hull_meV_per_atom": 266, "magnetic_order": "none"}, "notes_on_the_results": {"notes": ["Every transition is moved up by 0.87 eV, which makes the least direct gap 4.41 eV, as in HSE06. The band gap in HSE06 is 4.31 eV, and without phonons nothing is absorbed between the two.", "The transition across r²SCAN+rVV10's least direct gap, at a point near k = (−0.18, 0.44, 0.37), is weak: its Kane energy 2|p|²/m is 0.05 eV, as a mean over polarisations. The first transition at that point whose mean Kane energy is 1 eV or more lies 0.38 eV higher.", "Some polarisation reaches 1 per μm at 4.41 eV, and at 4.98 eV all of them do, a spread of 0.57 eV. The first polarisation lies at 29° from a and the last at 53° from b, 90° apart.", "Up to 11 eV, the mean ε₂, smoothed by 0.1 eV, has peaks of 4.3 at 5.0 eV, 3.2 at 6.0 eV, 2.2 at 7.7 eV and 2.4 at 10.6 eV.", "The remaining notes are on the crystal's structure and ground state.", "The crystal's relaxation moved far from the starting structure.", "Its volume ends 9% smaller than in the measured structure from which it began. The calculation leaves out thermal and zero-point expansion."]}, "run_times": {"this_property": ["HSE06 single point with band energies (58 atoms, 12 k-points, bands at 7 k-points): 52 s on 16 vCPUs (Intel Xeon).", "r²SCAN+rVV10 single point with independent-particle optics (58 atoms, 36 k-points, 239 bands, k·p interpolation between the k-points): 72 s on 16 vCPUs (Intel Xeon).", "r²SCAN+rVV10 single point with independent-particle optics (58 atoms, 36 k-points, 1 k-point for the optics, 89 empty bands): 35 s on 16 vCPUs (Intel Xeon).", "Together these used 42 vCPU-minutes."]}}